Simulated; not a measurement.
{"formula": "MgZn3S4", "space_group": "Pm", "property": "large polarons", "method": {"name": "r²SCAN, by Fröhlich's model and Feynman's solution of it, from the band masses, the Born charges and the vibrations at Γ", "program": "dft", "known_error": "In our tests on six simple semiconductors and halides, the electrons' coupling lay within 20% of the value that follows from measurements in five (listed by Devreese, arXiv:cond-mat/0004497) and was half of it in CuCl (whose measured phonon we took from memory), and holes, edges of d or f bands and compounds of Pb, Bi or Po weren't tested."}, "notes": ["Masses are in electron masses, at the polar phonons' energy from each band edge, and α is the Fröhlich coupling. The model leaves out short-range forces, which can trap a carrier whatever its α.", "The remaining notes are on the crystal's structure and ground state.", "The gap in r²SCAN is typically 20 to 30% too narrow, by our tests."], "structure": {"cell": {"a": 6.308, "b": 3.856, "c": 6.694, "beta": 90.03}, "sites": [["Mg", "1a", 0, 0, 0], ["Zn", "1a", 0.4992, 0, 0.6632], ["Zn", "1b", 0.4993, 0.5, 0.17], ["Zn", "1b", 1, 0.5, 0.5004], ["S", "1a", 0.1276, 0, 0.6577], ["S", "1a", 0.6125, 0, 0.9988], ["S", "1b", 0.1301, 0.5, 0.1768], ["S", "1b", 0.6271, 0.5, 0.5006]], "relaxed_in": "r²SCAN", "starting_structure": "a calculated one from the Alexandria database"}, "values": {"electron_frohlich_coupling": 0.627, "electron_polaron_binding_meV": 28, "electron_polaron_mass_m_e": 0.24, "hole_frohlich_coupling": 1.4, "hole_polaron_binding_meV": 63, "hole_polaron_mass_m_e": 1.5, "mean_longitudinal_polar_phonon_meV": 44}, "ground_state": {"method": "r²SCAN", "program": "dft", "energy_above_hull_meV_per_atom": 19, "magnetic_order": "none"}, "notes_on_the_results": {"notes": ["ε∞ is 4.94 and ε₀ is 7.96, and 1/ε∞ − 1/ε₀, as a mean over directions, is 0.0767. The longitudinal polar modes that screen most lie between 37 and 49 meV.", "Electrons, at Γ: the conductivity mass is 0.22, and α uses ⟨√m⟩² = 0.22. Summed over the polar modes, α is 0.63, and with a mean phonon of 44 meV the length √(ħ/2mω) is 20.0 Å. The polaron is bound by 28.0 meV, and its mass is 0.24.", "Holes, at Γ: the conductivity mass is 1.1, and α uses ⟨√m⟩² = 1.1, over 2 bands. Summed over the polar modes, α is 1.40, and with a mean phonon of 44 meV the length √(ħ/2mω) is 9.0 Å. The polaron is bound by 63.0 meV, and its mass is 1.5. With the band's anisotropy, the coupling is taken to add to the polaron's mass as α = 1.54 would in a round band. By direction and band, the masses run from about 0.28 to 1.9 or more, so one mass stands for them only roughly."]}, "run_times": {"this_property": ["r²SCAN DFPT Γ-point phonons, permittivity and Born charges with their ground state (8 atoms, 90 k-points, further k-points of its own for the field's response): 26 s on 16 vCPUs (AMD EPYC).", "r²SCAN single point with band energies (8 atoms, 54 k-points, bands at 105 k-points): 18 s on 4 vCPUs (AMD EPYC).", "Together these used 8.1 vCPU-minutes."]}}